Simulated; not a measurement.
{"formula": "Al2SnO(BO3)2", "space_group": "R32", "property": "Mössbauer parameters", "of": {"nucleus": "119Sn"}, "method": {"name": "r²SCAN", "program": "dft", "known_error": "In our tests its isomer shifts missed 27 measured ones by 0.12 mm/s on average, and its splittings were typically a quarter off, and too large for tin(II)."}, "notes": ["The parameters are for atoms at rest. Velocities are for the γ ray of 23.87 keV. The splitting has the sign of eQVzz, for the excited level's tabulated quadrupole moment Q of −132 mb (Stone, IAEA, INDC(NDS)-0833, 2021).", "The isomer shift is against CaSnO₃ or SnO₂, from the density at the nucleus by a straight line that is fitted to the measured shifts of 27 sites. How well it ranks similar crystals hasn't been tested.", "Spin–orbit coupling is left out, which can move the gradients at and beside Sn. In our tests it moved some heavy elements' by next to nothing, and Bi's in Bi₂Se₃ by over half.", "The remaining notes are on the crystal's structure and ground state.", "The gap in r²SCAN is typically 20 to 30% too narrow, by our tests."], "structure": {"cell": {"a": 4.888, "c": 24.153}, "sites": [["Al", "6c", 0, 0, 0.4305], ["Sn", "3a", 0, 0, 0], ["B", "6c", 0, 0, 0.2648], ["O", "3b", 0, 0, 0.5], ["O", "18f", 0.0306, 0.6147, 0.9335]], "relaxed_in": "r²SCAN", "starting_structure": "a calculated one from the Open Quantum Materials Database"}, "values": {"sites": {"Sn": {"isomer_shift_mm_per_s": 4.58, "quadrupole_splitting_mm_per_s": 0.41, "Vzz_1e21_V_per_m2": -4.93, "asymmetry": 0, "Vzz_axis": "along c"}}}, "ground_state": {"method": "r²SCAN", "program": "dft", "energy_above_hull_meV_per_atom": 118, "magnetic_order": "none"}, "notes_on_the_results": {"notes": ["By Löwdin's projections, Sn's valence shell holds 1.89 s and 0.93 p electrons, of which the p orbital along the axis of Vzz holds 0.35 electrons, and the two across it 0.29 each on average. These counts move charge from anions to cations, so they compare only between sites with like neighbours, and to about 0.03 electron. In our tests an imbalance of under 0.2 electron followed the gradient poorly. In a few test crystals an s electron was worth about +3.6 mm/s of shift, and a p electron −0.4."]}, "run_times": {"this_property": ["r²SCAN single point with electric field gradients (12 atoms, 256 k-points): 10 s on 4 vCPUs (AMD EPYC).", "r²SCAN single point (12 atoms, 256 k-points): 14 s on 4 vCPUs (AMD EPYC).", "Together these used 96 vCPU-seconds."]}}